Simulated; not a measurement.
{"formula": "Y3SiO", "space_group": "Pnma", "property": "magnetic ground state among collinear orders", "method": {"name": "r²SCAN", "program": "dft", "known_error": "On metals with no moment on V to Ni or in an f shell in our tests, it told rightly whether a magnet has a net moment or is an antiferromagnet in 4 of 7, gave moments to 7 of 18 that have no magnetic order, and made weak magnets' moments several times too large. Its competing phases and elements may have used one too. Put on one zero, their energies agreed within 0.13 meV per atom in nine of ten, but about one magnetic run in fifty ended in another state."}, "notes": ["The moments are spins alone, and a site's is that within a sphere whose radius is about 0.4 of its atom's shortest bond.", "A label such as Y1 counts that element's sites, in the structure's order.", "The polarisation is averaged over about 0.1 eV.", "r²SCAN can give a metal moments that are too large, or that the real one lacks, and can choose the wrong order."], "caution": "Some of these results are doubtful; see the notes after them.", "values": {"magnetic_order": "ferromagnetic", "kind_of_order_is_decided_in_this_method": false, "net_moment_μB_per_formula_unit": 1.02, "magnetisation_T": 0.11, "site_moments_μB": {"Y1": 0.03, "Y2": 0.13}, "spin_polarisation_at_fermi_level_percent": 24, "list_of_orders": [{"order": "parallel spins", "energy_meV_per_magnetic_atom": 0}, {"order": "no moments", "energy_meV_per_magnetic_atom": 57}]}, "structure": {"cell": {"a": 7.272, "b": 9.158, "c": 6.255}, "sites": [["Y", "4c", 0.0279, 0.25, 0.1126], ["Y", "8d", 0.1861, 0.0511, 0.671], ["Si", "4c", 0.389, 0.25, 0.9434], ["O", "4a", 0, 0, 0]], "relaxed_in": "r²SCAN", "starting_structure": "a calculated one from the Open Quantum Materials Database"}, "ground_state": {"method": "r²SCAN", "program": "dft", "energy_above_hull_meV_per_atom": 76}, "notes_on_the_results": {"notes": ["By their coarse meshes of k-points, the list's energies can be several meV off.", "The magnetic order is undecided, since a rougher run with opposed spins, which are slight within the atomic spheres, ended near or below parallel spins and wasn't followed up. The values are for the lowest of the other states. The pairs that O bridges at over 140° are Y–O–Y at 5.01 Å (180°) and 5.13 Å (180°).", "No state is clearly lower than this one, of those found from eight collinear starts. The list's distances and energies, per magnetic atom, are from rougher runs with fewer k-points, on the structure relaxed from parallel spins. With the two compared states relaxed and with the full k-points, the best other state lies 54 meV per magnetic atom higher. Most of the moment lies outside the spheres of the atoms that count as magnetic, so these energies aren't couplings between those atoms' spins. One rougher run, whose opposed spins are slight within the atomic spheres, ended 3.8 meV per magnetic atom above parallel spins, and isn't counted among the other states. So parallel spins may lead by less or not at all. The atoms that count as magnetic here are 2/3 of the Y."]}}